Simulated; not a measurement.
{"formula": "Nd3Pt2", "space_group": "R-3", "property": "relaxed structure and formation energy", "method": {"name": "r²SCAN", "program": "our DFT code", "known_error": "On compounds of trivalent lanthanides with 4f in the core in our tests, it missed measured volumes by 1.5% and five formation enthalpies by 0.1 eV per atom on average. Its competing phases and elements may have used one too. Put on one zero, their energies agreed within 0.13 meV per atom in nine of ten, but about one magnetic run in fifty ended in another state."}, "notes": ["A learned potential took the relaxation's first steps, and DFT finished it. No distortion of lower symmetry was looked for, except any that an order of spins or orbitals brings, so the crystal may be unstable against one.", "The values with spin–orbit coupling rest on a further run, with no atom moved. All the others leave it out. The coupling's change in the states at the Fermi level is from a coarse mesh of k-points, which in our tests left it up to 0.06 per eV per atom off.", "The hull is built from a list of measured and predicted phases of these elements, in the same method. Most of those were relaxed by a learned potential and then loosely by DFT, which in a few left the potential's cell as it was.", "The states at the Fermi level are averaged over about 0.1 eV.", "A label such as Nd1 counts that element's sites, in the structure's order.", "The formation energy is relative to double hcp Nd and fcc Pt.", "Our list of phases has no other structure of this formula, so none was compared.", "Nd is calculated as trivalent, with its 4f electrons held in the core, so their moment and levels are left out. Its PAW file is pslibrary's, regenerated with an added f projector that was set by agreement with VASP.", "Holding 4f in the core leaves false steps in formation energy from one lanthanide to the next. The energy above the hull mostly cancels these steps. A frozen 4f shell overstates the lanthanides' contraction. In our r²SCAN tests against measured cells, insulators' volumes were typically 2% too large with Pr or Nd and 1 to 2% too small with Dy to Tm, against 0.5% too large with Y, La or Lu.", "Its values with spin–orbit coupling are our DFT code's without it, plus the changes that VASP finds in r²SCAN, since our DFT code can't add it with our PAW files that hold 4f electrons in the core."], "structure": {"cell": {"a": 8.978, "c": 17.086}, "sites": [["Nd", "3a", 0, 0, 0], ["Nd", "6c", 0, 0, 0.1992], ["Nd", "18f", 0.012, 0.2584, 0.5919], ["Pt", "18f", 0.0178, 0.6134, 0.5706]], "relaxed_in": "r²SCAN", "before_relaxation": {"source": "a calculated one from the Materials Project", "space_group": "R-3", "cell": {"a": 8.988, "c": 17.074}, "sites": [["Nd", "3a", 0, 0, 0], ["Nd", "6c", 0, 0, 0.1988], ["Nd", "18f", 0.0121, 0.2587, 0.5918], ["Pt", "18f", 0.0176, 0.6135, 0.5707]]}}, "values": {"formation_energy_eV_per_atom": -1.028, "energy_above_hull_meV_per_atom": 10, "band_gap_eV": 0.0, "states_at_fermi_level_per_eV_per_atom": 0.9, "unenhanced_sommerfeld_coefficient_mJ_per_K2_per_mol_of_atoms": 2.12, "density_g_per_cm3": 10.31, "volume_Å3_per_atom": 26.51, "magnetic_order_without_4f_moments": "none", "formation_energy_with_spin_orbit_eV_per_atom": -1.019, "band_gap_with_spin_orbit_eV": 0.0, "states_at_fermi_level_with_spin_orbit_per_eV_per_atom": 0.85, "dimensions_of_bonding": 3, "is_polar": false, "nearest_neighbours_Å": {"Nd–Pt": 2.96}, "neighbours": {"Nd1": "6 Pt at 3.10 Å and 8 Nd (2 at 3.40 and 6 at 3.58 Å)", "Nd2": "6 Pt (3 at 2.96 and 3 at 3.16 Å) and 4 Nd (1 at 3.40 and 3 at 3.63 Å)", "Nd3": "5 Pt at 2.96 to 3.31 Å and 8 Nd at 3.58 to 3.96 Å", "Pt": "8 Nd at 2.96 to 3.31 Å and 1 Pt at 3.07 Å"}, "lowest_mixture_of_other_formulas": [{"formula": "Nd2Pt", "space_group": "Pnma", "share_of_atoms": 0.6, "formation_energy_eV_per_atom": -0.896, "structure_is_by_analogy": true}, {"formula": "NdPt", "space_group": "Pnma", "share_of_atoms": 0.4, "formation_energy_eV_per_atom": -1.251, "structure_is_from": "the Materials Project"}], "energy_above_that_mixture_meV_per_atom": 10}, "notes_on_the_results": {"notes": ["The relaxed crystal is itself among the listed phases, one from the Materials Project, and the Materials Project or the COD lists a sample in its space group.", "No lower state came from starting with parallel or opposed spins."]}, "run_times": {"relaxation_and_ground_state": ["The learned potential PET-OMat, first guess at the structure, which DFT may not use (15 atoms): 7 s on 4 vCPUs (Intel Xeon).", "Our DFT code, r²SCAN single point, 2 runs (15 atoms): 12 s (80 k-points, light settings) and 56 s (3×3×3 k-mesh, spin-polarised) on 4 vCPUs (AMD EPYC).", "Our DFT code, r²SCAN single point, 15 runs (15 atoms): from 13 s to 47 s (both of those: 80 k-points, spin-polarised, light settings) on 16 vCPUs (AMD EPYC), summing to 5.6 min.", "Our DFT code, r²SCAN relaxation (15 atoms, 5×5×5 k-mesh, 5 steps): 20 s on 16 vCPUs (AMD EPYC).", "Our DFT code, r²SCAN single point with band energies (15 atoms, 5×5×5 k-mesh, bands at 112 k-points): 27 s on 16 vCPUs (AMD EPYC)."]}}